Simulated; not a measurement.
{"formula": "NbFeP", "space_group": "P2_1/m", "property": "altermagnetism and spin splitting", "method": {"name": "r²SCAN", "program": "dft", "known_error": "Its classing of a given order agreed with a second analysis for all 137 antiferromagnets in our tests, so it is as sure as the calculated order and structure."}, "notes": ["The remaining notes are on the crystal's structure and ground state.", "r²SCAN puts the magnetic metals Cr, Fe and Co too low in energy beside many of their compounds, so one that has been made can seem unstable, most of all where that element is among its competing phases.", "r²SCAN can give a metal moments that are too large, or that the real one lacks, and can choose the wrong order."], "caution": "The crystal's structure or ground state is in some doubt; see the notes after the results.", "values": {"is_altermagnet": false, "largest_spin_moment_within_a_sphere_μB": 2.15}, "structure": {"cell": {"a": 6.144, "b": 3.565, "c": 10.586, "beta": 91.16}, "sites": [["Nb", "2e", 0.0324, 0.25, 0.2105], ["Nb", "2e", 0.5259, 0.25, 0.118], ["Nb", "2e", 0.6462, 0.25, 0.4172], ["Fe", "2e", 0.008, 0.25, 0.5906], ["Fe", "2e", 0.1422, 0.25, 0.9601], ["Fe", "2e", 0.6417, 0.25, 0.705], ["P", "2e", 0.2217, 0.25, 0.4208], ["P", "2e", 0.2627, 0.25, 0.7533], ["P", "2e", 0.7771, 0.25, 0.9269]], "relaxed_in": "r²SCAN", "starting_structure": "a calculated one from the Alexandria database"}, "ground_state": {"method": "r²SCAN", "program": "dft", "energy_above_hull_meV_per_atom": 31, "magnetic_order": "antiferromagnetic"}, "notes_on_the_results": {"notes": ["In the calculated order, spins are opposed in all of the Fe1–Fe3 pairs at 2.58 Å and in half of the Fe1–Fe1 pairs at 2.62 Å. An element's sites are numbered as they come in the structure. The real crystal's pattern can be another.", "It isn't an altermagnet, since a translation takes one spin's atoms to the other's, which makes the two spins' bands the same at every k-point. None of the orders that were searched is one.", "The remaining notes are on the crystal's structure and ground state.", "The crystal lies 31 meV per atom above another structure of this formula, one from the Materials Project in space group Pnma.", "In its magnetic order, a distortion strains the crystal by up to 0.3% and shifts atoms by up to 0.03 Å, which is averaged out in the structure that is given."]}}